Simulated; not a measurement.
{"formula": "Fr2ZnF4", "space_group": "I4/mmm", "property": "electric field gradients and quadrupole couplings", "method": {"name": "r²SCAN", "program": "dft", "known_error": "In our tests on 74 crystals, 83 quadrupole couplings of various elements lay typically 10% from the measured ones, and within 25% four times in five, though small ones can be far off."}, "notes": ["The gradients are for atoms at rest. Vzz is the tensor's principal value of largest size. A coupling is the size of eQVzz/h, for the isotope's tabulated quadrupole moment Q (Stone, IAEA, INDC(NDS)-0833, 2021). A site's number counts its element's sites in the structure's order.", "We haven't compared a gradient at Fr with measurement, so the known error doesn't cover it.", "The values leave out spin–orbit coupling.", "The remaining notes are on the crystal's structure and ground state.", "Rough estimates, from structures that learned potentials relaxed, put some other structures of this formula higher, and DFT didn't calculate them.", "Nearly all the compounds of Fr from which the hull is built are copies of like elements' compounds, so a missing competing phase is likelier than usual.", "The gap of a halide in r²SCAN is typically 25 to 35% too narrow, by our tests."], "structure": {"cell": {"a": 4.323, "c": 14.956}, "sites": [["Fr", "4e", 0, 0, 0.3526], ["Zn", "2a", 0, 0, 0], ["F", "4c", 0, 0.5, 0], ["F", "4e", 0, 0, 0.1306]], "relaxed_in": "r²SCAN", "starting_structure": "a guess, made by putting other elements into another crystal's structure, with its cell estimated from like compounds, by learned potentials and a fit to DFT's volumes"}, "values": {"sites": {"Fr": {"Vzz_1e21_V_per_m2": 7.3, "asymmetry": 0.0}, "Zn": {"Vzz_1e21_V_per_m2": -6.73, "asymmetry": 0.0, "Vzz_axis": "along c (towards a neighbouring F)", "isotope": "67Zn", "quadrupole_coupling_size_MHz": 19.8, "highest_NQR_line_MHz": 5.95}, "F1": {"Vzz_1e21_V_per_m2": 8.28, "asymmetry": 0.07}, "F2": {"Vzz_1e21_V_per_m2": 7.29, "asymmetry": 0.0}}}, "ground_state": {"method": "r²SCAN", "program": "dft", "energy_above_hull_meV_per_atom": 0, "magnetic_order": "none"}, "run_times": {"this_property": ["r²SCAN single point with electric field gradients (7 atoms, 288 k-points): 13 s on 4 vCPUs (Intel Xeon)."]}}